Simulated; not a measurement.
{"formula": "LiPdIrF6", "space_group": "P-31c", "property": "Mössbauer parameters", "of": {"nucleus": "193Ir"}, "method": {"name": "r²SCAN", "program": "dft", "known_error": "These runs use the DFT code's usual PAW data, as the ground state did."}, "notes": ["The hyperfine field rests on the calculated magnetic order, leaves out its orbital and dipolar parts, which can be as large, and isn't given as a value. It has hardly been tested at this nucleus, and may be several times off.", "Spin–orbit coupling is left out, which can move the gradients at and beside Ir. In our tests it moved some heavy elements' by next to nothing, and Bi's in Bi₂Se₃ by over half.", "The gradients are those of the magnetic state, whose order, uneven filling of the orbitals or slight distortion can give a site a gradient or an asymmetry that the structure's symmetry forbids.", "The remaining notes are on the crystal's structure and ground state.", "With spin–orbit coupling a gap in r²SCAN is usually too narrow, so it needn't be nearer the real one than the gap without.", "r²SCAN can choose the wrong magnetic order, or give one to a crystal that really has none."], "caution": "The crystal's structure or ground state is in some doubt; see the notes after the results.", "values": {"sites": {"Ir": {"isomer_shift_mm_per_s": -2.94, "quadrupole_splitting_mm_per_s": -0.78, "Vzz_1e21_V_per_m2": -5.06, "asymmetry": 0, "Vzz_axis": "along c", "contact_hyperfine_field_T": null}}}, "structure": {"cell": {"a": 5.178, "c": 9.323}, "sites": [["Li", "2c", "1/3", "2/3", 0.25], ["Pd", "2b", 0, 0, 0], ["Ir", "2d", "2/3", "1/3", 0.25], ["F", "12i", -0.0002, 0.3491, 0.6346]], "relaxed_in": "r²SCAN", "starting_structure": "a calculated one from the Alexandria database"}, "ground_state": {"method": "r²SCAN", "program": "dft", "energy_above_hull_meV_per_atom": 16, "magnetic_order": "antiferromagnetic"}, "notes_on_the_results": {"notes": ["The parameters are for atoms at rest. Velocities are for the γ ray of 73 keV. The splitting has the sign of eQVzz, for the ground level's tabulated quadrupole moment Q of +751 mb (Stone, IAEA, INDC(NDS)-0833, 2021).", "At Ir the calculation gives a contact hyperfine field of zero.", "By Löwdin's projections in the DFT code, Ir's d orbitals hold 7.09 electrons, and dxy + dx²−y² − (dxz + dyz)/2 − dz² is −0.15, with z along the axis of Vzz. These counts move charge from anions to cations, so they compare only between sites with like neighbours, and to about 0.03 electron. A positive imbalance makes Vzz more positive, but uneven p orbitals, which aren't counted, often outweigh it.", "The isomer shift is against Ir metal, from the density at the nucleus by a straight line that is fitted to the measured shifts of 7 sites. So few sites make the known error itself unsure, and five of them are complex ions, which we calculated in salts of our own choice.", "The remaining notes are on the crystal's structure and ground state.", "Without a U, the gap in r²SCAN of a compound with moments on an open d shell can be several times too narrow."]}, "run_times": {"this_property": ["r²SCAN single point with electric field gradients (18 atoms, 196 k-points, spin-polarised): 2.7 min on 4 vCPUs (Intel Xeon).", "r²SCAN single point (18 atoms, 196 k-points, spin-polarised): 31 s on 16 vCPUs (Intel Xeon).", "Together these used 19 vCPU-minutes."]}}